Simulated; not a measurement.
{"formula": "Cs2AgPu3O12", "space_group": "R-3m", "property": "relaxed structure and formation energy", "method": {"name": "r²SCAN", "program": "dft", "known_error": "On compounds of Pa to Cm in our tests, with or without rVV10, it missed over 50 measured formation enthalpies by 0.07 to 0.08 eV per atom and 147 volumes by 2.2% on average."}, "notes": ["A learned potential took the relaxation's first steps, and DFT finished it. No distortion of lower symmetry was looked for, except any that an order of spins or orbitals brings, so the crystal may be unstable against one.", "The values with spin–orbit coupling rest on a further run, with no atom moved and the spins started along c. All the others leave it out. With Pa to Cm we haven't tested the coupling's effect on the formation energy against measurement, and it can differ much between functionals and between programs.", "The hull is built from a list of measured and predicted phases of these elements, in the same method. Most of those were relaxed by a learned potential and then loosely by DFT, which in a few left the potential's cell as it was.", "In our tests the cohesive energies of 22 transition metals missed by 0.4 eV per atom on average, and a compound carries its elements' errors in proportion.", "In our tests the cohesive energies of Th to Cm missed by up to 1 eV per atom.", "The density takes Pu's mass number as 244.", "A label such as O1 counts that element's sites, in the structure's order.", "The formation energy is relative to bcc Cs, fcc Ag, distorted δ-Pu (not its usual form, antiferromagnetic in r²SCAN, unlike the real metal) and O₂ molecules.", "Our list of phases has no other structure of this formula, so none was compared.", "A partly filled 5f shell has several states in r²SCAN, and a calculation can end in one that is up to 0.1 eV per atom above the lowest, with another gap and another ranking of the magnetic orders.", "The moments on plutonium are the spins alone, without the orbital moment, which opposes the spin and is usually as large or larger. The real moments on plutonium, and their order, may be quite different, or they may vanish.", "Plutonium has no stable isotope, so this crystal is radioactive.", "With spin–orbit coupling a gap in r²SCAN is usually too narrow, so it needn't be nearer the real one than the gap without.", "r²SCAN can choose the wrong magnetic order, or give one to a crystal that really has none."], "caution": "Some of these results are doubtful; see the notes after them.", "structure": {"cell": {"a": 7.966, "c": 17.798}, "sites": [["Cs", "6c", 0, 0, 0.3841], ["Ag", "3a", 0, 0, 0], ["Pu", "9d", 0.5, 0, 0.5], ["O", "18h", 0.128, 0.872, 0.178], ["O", "18h", 0.1499, 0.8501, 0.9346]], "relaxed_in": "r²SCAN", "before_relaxation": {"source": "a calculated one from the Alexandria database", "space_group": "R-3m", "cell": {"a": 8.004, "c": 18.441}, "sites": [["Cs", "6c", 0, 0, 0.3816], ["Ag", "3a", 0, 0, 0], ["Pu", "9d", 0.5, 0, 0.5], ["O", "18h", 0.1278, 0.8722, 0.1783], ["O", "18h", 0.1484, 0.8516, 0.9331]]}}, "values": {"formation_energy_eV_per_atom": -2.199, "energy_above_hull_meV_per_atom": 29, "cohesive_energy_eV_per_atom": 4.87, "band_gap_eV": 0.86, "gap_is_direct": true, "least_direct_gap_eV": 0.86, "density_g_per_cm3": 6.61, "volume_Å3_per_atom": 18.11, "magnetic_order": "ferrimagnetic", "kind_of_order_is_decided_in_this_method": false, "net_moment_μB_per_formula_unit": 1.0, "formation_energy_with_spin_orbit_eV_per_atom": -2.287, "band_gap_with_spin_orbit_eV": 0.65, "dimensions_of_bonding": 3, "is_polar": false, "nearest_neighbours_Å": {"Pu–O": 1.82, "Ag–O": 2.37, "Cs–O": 3.27}, "neighbours": {"Cs": "9 O (3 at 3.27, 3 at 3.39 and 3 at 3.63 Å) [9 more O at 4.00 to 4.07 Å]", "Ag": "6 O at 2.37 Å [AgO₆ octahedron, angles 82 to 98°]", "Pu": "6 O (2 at 1.82 and 4 at 2.09 Å, the nearest two 180° apart) [PuO₆ octahedron, uneven bonds, angles 86 to 94°]", "O1": "2 Pu at 2.09 Å (144° apart) and 2 Cs at 3.39 and 3.63 Å", "O2": "1 Pu at 1.82 Å, 1 Ag at 2.37 Å and 1 Cs at 3.27 Å"}, "shortest_distances_of_other_pairs_Å": {"Ag–Pu": 3.75, "Pu–Pu": 3.98}, "lowest_mixture_of_other_formulas": [{"formula": "CsPuO4", "space_group": "P2_1/c", "share_of_atoms": 0.667, "formation_energy_eV_per_atom": -2.418, "structure_is_by_analogy": true}, {"formula": "PuO2", "space_group": "Fm-3m", "share_of_atoms": 0.167, "formation_energy_eV_per_atom": -3.581, "structure_is_from": "the Materials Project"}, {"formula": "AgO", "space_group": "P2_1/c", "share_of_atoms": 0.111, "formation_energy_eV_per_atom": -0.156, "structure_is_from": "the Materials Project"}, {"formula": "O2", "space_group": "C2/m", "share_of_atoms": 0.056, "formation_energy_eV_per_atom": -0.028, "structure_is_from": "the Materials Project"}], "energy_above_that_mixture_meV_per_atom": 29}, "notes_on_the_results": {"notes": ["Through its 6 O, Ag shares corners with 6 Pu. Through its 6 O, Pu shares corners with 2 Ag and 4 Pu (Pu–O–Pu 144°). That count leaves out Cs.", "The magnetic order is undecided, since the lowest states are too close to rank with confidence.", "The band gap is direct, at Γ. Both edges of the gap belong to the majority spin. r²SCAN puts the filled 5f levels of plutonium too high and the empty ones too low, so the real gap may be much wider than r²SCAN's, as it was by 1.5 to 2 eV in our tests of three dioxides."]}, "run_times": {"relaxation_and_ground_state": ["The learned potential PET-OMat, first guess at the structure, which DFT may not use (18 atoms): 10 s on 4 vCPUs (AMD EPYC).", "r²SCAN single point, 3 runs (18 atoms): from 28 s (4×4×4 k-mesh, light settings) to 65 s (4×4×4 k-mesh, spin-polarised, light settings) on 4 vCPUs (Intel Xeon), summing to 2.1 min.", "r²SCAN single point, 16 runs (spin-polarised): from 18 s (18 atoms, 4×4×4 k-mesh, light settings) to 3.5 min (36 atoms, 32 k-points, light settings) on 16 vCPUs, summing to 16 min.", "r²SCAN relaxation (18 atoms, 4×4×4 k-mesh, spin-polarised, 10 steps): 2.1 min on 16 vCPUs (Intel Xeon).", "r²SCAN single point with band energies, 3 runs (18 atoms, spin-polarised): from 31 s (50 k-points, bands at 12 k-points) to 1.9 min (196 k-points, bands at 134 k-points) on 16 vCPUs (Intel Xeon), summing to 4.2 min.", "r²SCAN+SOC single point with band energies, 2 runs (18 atoms, 50 k-points): 99 s (bands at 12 k-points) and 9.5 min (with a search for the band edges over many further k-points) on 16 vCPUs.", "Together these used 9.0 vCPU-hours."]}}